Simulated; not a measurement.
{"formula": "BP", "space_group": "F-43m", "property": "an insulator's gap by self-consistent GW, the same whatever the starting functional", "method": {"name": "QSGW, starting from the crystal as relaxed in r²SCAN", "program": "VASP 6.6.1; our DFT code", "as_run": ["QSGW, by VASP on top of our DFT code's G₀W₀, on the structure that r²SCAN relaxed in our DFT code, without spin–orbit coupling or phonons. Starting from HSE06, the levels and orbitals are iterated in both G and the screening."], "by_quantity": ["band gap, least direct gap: QSGW"], "in_general": "Quasiparticle self-consistent GW iterates the levels and orbitals until they reproduce themselves, so it doesn't depend on the starting functional. Its screening lacks the attraction between electrons and holes and is too weak, so its gaps were 0.55 eV wider than measured ones on average over 154 crystals (Großmann and colleagues, 2025). Spin–orbit coupling and phonons, which both narrow gaps, are left out. Our DFT code calculates the first step and VASP the further cycles. Our own scripts extrapolate the first step in plane waves and k-points, add the cycles' change, corrected for their coarse mesh, and interpolate onto denser bands."}, "notes": ["QSGW, by VASP on top of our DFT code's G₀W₀, on the structure that r²SCAN relaxed in our DFT code, without spin–orbit coupling or phonons. Starting from HSE06, the levels and orbitals are iterated in both G and the screening."], "structure": {"cell": {"a": 4.537}, "sites": [["B", "4a", 0, 0, 0], ["P", "4c", 0.25, 0.25, 0.25]], "relaxed_in": "r²SCAN", "starting_structure": "a measured one from the Crystallography Open Database"}, "values": {"band_gap_by_QSGW_in_eV": 2.37, "least_direct_gap_by_QSGW_in_eV": 4.81}, "notes_on_the_results": {"notes": ["Band gap by QSGW: 2.37 eV, indirect, from Γ to a point near k = (0.83, 0, 0). The least direct gap is 4.81 eV, at Γ. Here k is in the reciprocal axes of the conventional cell.", "Between the two edge states HSE06 gives a gap of 1.96 eV, one step of GW from it gives 2.32 and QSGW gives 2.37."], "on_the_method": {"caveats": ["The numerical error is about ±0.09 eV, its largest part from the first step's extrapolations."], "uncertainty_of_the_calculation": {"band gap": "0.09 eV"}}}, "run_times": {"this_calculation": ["Our DFT code, G₀W₀@HSE06 quasiparticle energies with their ground state, 2 runs (2 atoms, 57 bands, 100 eV screening cutoff): 15 s (6×6×6 k-mesh) and 31 s (8×8×8 k-mesh) on 4 vCPUs (AMD EPYC).", "Our DFT code, G₀W₀@r²SCAN quasiparticle energies with their ground state, 4 runs (2 atoms, 16 k-points): from 2 s (57 bands, 100 eV screening cutoff) to 27 s (783 bands, 600 eV screening cutoff) on 4 vCPUs (Intel Xeon), summing to 46 s.", "Our DFT code, r²SCAN single point with band energies (2 atoms, 7×7×7 k-mesh, bands at 38 k-points): 1 s on 4 vCPUs (Intel Xeon)."]}}